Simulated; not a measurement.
{"material": "amorphous SiO₂/largely crystalline HfO₂ with an oxide layer of 50% Mg and 50% Tm, at 3.6×10¹⁴ cations/cm²", "family": "thinner and thicker dipole layers between amorphous silica and largely crystalline hafnia", "design": {"dopant": "Mg", "codopant": "Tm", "share": 50, "cations": 4}, "added_cations_1e14_per_cm2": {"Mg": 1.81, "Tm": 1.81}, "method": "Learned potentials made this structure. NEP89 quenched the two films, and PET-MAD relaxed them, and then, with every mass set to 25 u, melted the middle of the stack at 5000 K, held it at 3200 K for 4.5 ps, cooled it to 1400 K in 9 ps and then to 100 K, and relaxed it. r²SCAN in our DFT code at 500 eV (PAW, Γ point, dipole correction) then relaxed it for up to 12 steps, towards 0.12 eV/Å. Atoms tagged 0 stayed where the potentials put them, and those tagged 2 moved as one body. The undoped stacks' and crystalline oxides' values were calculated beforehand in our DFT code, with the same PAW files. A threshold shift is the vacuum step of a blank, which is the same stack with a layer of HfO₂, less this stack's. The learned potential is poor for open 4f shells, so it melted Lu in place of Tm, and only the DFT relaxation tells the two apart. There Tm is trivalent, with its 4f electrons held in the core, so their levels are left out of the gap. The blank's layer has as many cations as this one. What HSE06 adds to the blank is taken from a blank with eight. No cell was tested for whether bonds still join the silica to the hafnia.", "check_against_measurements": "At this dose the method failed its check. With La, Al and Y, mean shifts from the blank were 0.165 V off, where predicting no shift gives 0.166, though the three came out in the measured order. From the stack with no layer, which wasn't the check's zero, they were 0.05 V off. The measured values were interpolated or scaled from other doses, and the other elements and quantities are unchecked at this one. Measured with Mg alone, in other stacks: −0.2 V (Ritzenthaler et al., ICICDT 2015) and −0.5 V (Sato et al., VLSI Symposium 2008), both at unknown doses. No measured shift was compared for Tm.", "limits": "There is no silicon channel, gate metal or fixed charge, and the layer was put at the interface by hand. The potentials have no explicit long-range electrostatics. PET-MAD's energies favour large dipoles more than r²SCAN's do, so it probably exaggerates differences between layers. The slab's free faces can set its gap. The melt's height is fixed by an assumed volume for each oxide, which the added thickness mostly repeats.", "note": "This is one small glass. Its step scatters from glass to glass by 0.6 to 1.2 V, depending on the layer, so only the mean of many is a prediction. A state's shares are as our DFT code divides it among the atoms, and another division would give other shares.", "caution": "Some of these results are doubtful; see the notes after them.", "zero_of_the_shifts": "The blank only adds HfO₂ to HfO₂, which should shift nothing, yet its vacuum step lies 0.21 ± 0.05 V from that of the stack with no layer, for an unknown cause. So the zero of these shifts is unsure by about that much, and those from the blank were mostly more negative than the measured ones.", "threshold_shift_of_all_cells_V": {"mean": -0.26, "standard_error": 0.084, "cells": 127, "mean_from_the_stack_with_no_layer": -0.047}, "r2SCAN": {"vacuum_step_hafnia_less_silica_eV": -1.703, "slab_gap_eV": 3.603, "highest_filled_state_shares": {"O": 0.95, "Si": 0.04, "Hf": 0.0, "Tm": 0.0, "Mg": 0.01}, "lowest_empty_state_shares": {"O": 0.4, "Si": 0.0, "Hf": 0.6, "Tm": 0.0, "Mg": 0.0}, "threshold_shift_V": 0.091, "largest_force_left_eV_per_angstrom": 0.521, "dopants": {"Mg": {"effective_coordination_number": 4.44, "oxygen_bond_angstrom": 2.037, "share_of_its_oxygens_on_Si": 1.0, "share_of_its_oxygens_on_Hf": 0.33}, "Tm": {"effective_coordination_number": 4.05, "oxygen_bond_angstrom": 2.137, "share_of_its_oxygens_on_Si": 1.0, "share_of_its_oxygens_on_Hf": 0.11}}, "Si_O_Si_bridges": 40, "oxygens_on_one_Si": 17, "O_O_bonds": 0}, "structure_from_the_learned_potentials": {"cell_angstrom": [10.5, 10.5, 28.0], "elements": "O O O O O O Si O O O O Si O Si O O O O O O Si Si O O O Si O O Si Si O O Si O O O Si Si O O O Si O Si O Si O O O O O Si Si Si O O Si Si O Si O Si O Si O O O Si O O O Si O Hf Hf O O Hf O Hf Hf O O Hf O O Hf O O O O O Hf Hf Hf O O O O O O Hf O Hf O O O Hf O Hf O Hf Hf Hf O O Hf O O O O O O Hf O O O O O O O O Hf O O O Hf Hf O O Hf Hf O O O Tm O O O Mg Tm O Mg", "tags": "011100101001001010101011100101000010110010110100011001110010010011011101122211221122222221111111222122221222111221111121211112221121122121222111111111111", "positions_angstrom": [[5.513, 0.102, 5.728], [7.309, 3.058, 10.254], [10.22, 6.049, 12.241], [6.331, 6.872, 10.349], [1.048, 9.253, 6.491], [4.401, 6.578, 8.616], [4.376, 3.396, 9.922], [0.268, 1.223, 5.686], [3.622, 10.384, 16.609], [9.171, 1.807, 7.672], [7.974, 6.078, 5.558], [1.379, 3.27, 12.93], [6.774, 4.021, 6.537], [9.333, 6.546, 8.3], [7.762, 1.196, 11.974], [2.059, 8.61, 8.805], [8.562, 9.179, 11.247], [5.366, 3.629, 8.618], [9.409, 6.75, 9.925], [2.837, 3.448, 9.178], [5.137, 7.648, 9.568], [8.251, 4.642, 6.337], [4.959, 2.138, 10.886], [6.238, 8.269, 13.077], [7.858, 5.125, 12.09], [6.03, 10.327, 8.742], [4.247, 4.987, 6.574], [6.457, 0.276, 10.177], [10.263, 1.562, 8.825], [2.393, 8.678, 10.382], [8.074, 7.434, 7.745], [4.642, 2.486, 6.319], [9.298, 1.867, 6.052], [9.106, 3.44, 5.615], [10.23, 0.224, 12.459], [2.879, 0.58, 6.226], [6.66, 1.758, 10.85], [0.314, 6.454, 10.772], [4.71, 0.629, 8.201], [7.489, 8.835, 5.631], [1.766, 1.747, 12.595], [4.408, 0.924, 6.611], [1.365, 7.615, 11.076], [1.341, 0.192, 12.459], [7.22, 0.104, 7.688], [9.246, 4.847, 12.858], [5.75, 8.758, 8.504], [9.016, 5.047, 7.726], [2.831, 7.26, 6.67], [1.914, 3.969, 11.548], [2.034, 10.079, 11.104], [1.318, 0.357, 6.607], [1.547, 7.996, 7.397], [1.501, 3.873, 9.982], [8.85, 5.235, 14.408], [0.999, 5.395, 9.76], [7.268, 7.373, 6.312], [4.265, 6.544, 6.994], [9.436, 8.105, 15.024], [5.257, 3.793, 7.006], [1.049, 0.831, 8.144], [5.533, 7.484, 14.253], [5.643, 7.14, 6.352], [7.098, 10.354, 6.076], [4.676, 4.572, 11.024], [3.979, 8.306, 10.534], [0.276, 7.023, 7.68], [8.974, 0.201, 11.424], [5.247, 5.93, 13.796], [0.299, 2.92, 9.544], [8.124, 0.929, 5.414], [5.788, 3.093, 16.429], [0.608, 4.681, 16.653], [0.396, 1.894, 22.155], [0.396, 7.149, 22.153], [5.649, 3.047, 22.577], [9.3, 9.858, 18.838], [9.602, 8.978, 16.788], [9.15, 8.298, 22.578], [9.147, 9.734, 21.049], [0.298, 1.008, 18.537], [7.122, 7.425, 18.116], [2.141, 8.296, 22.579], [7.396, 7.15, 22.158], [7.396, 0.644, 20.569], [3.895, 0.644, 20.566], [2.146, 4.483, 21.056], [5.647, 8.298, 22.586], [9.147, 5.856, 22.527], [5.562, 4.851, 18.99], [7.667, 9.787, 16.8], [2.017, 6.936, 18.112], [2.763, 7.385, 16.157], [2.312, 3.502, 16.521], [7.581, 0.687, 18.327], [1.988, 2.062, 18.028], [7.4, 3.371, 20.762], [3.896, 5.896, 20.571], [0.399, 5.887, 20.574], [4.304, 2.81, 17.13], [0.398, 3.361, 20.764], [3.896, 7.146, 22.158], [5.643, 0.606, 22.523], [2.145, 9.731, 21.048], [9.103, 1.964, 18.565], [0.396, 8.611, 20.755], [2.149, 5.854, 22.528], [5.648, 4.487, 21.052], [6.59, 7.223, 15.509], [3.679, 0.776, 18.349], [1.268, 8.699, 16.338], [5.646, 9.735, 21.054], [9.15, 4.485, 21.055], [7.354, 5.537, 18.416], [2.131, 10.183, 18.958], [9.141, 4.824, 18.95], [10.286, 6.364, 15.369], [4.41, 7.539, 17.703], [2.144, 3.043, 22.584], [2.392, 3.968, 13.997], [3.897, 3.369, 20.767], [10.255, 3.565, 12.986], [2.185, 4.53, 18.926], [3.778, 5.795, 18.463], [5.624, 10.181, 18.683], [9.145, 0.604, 22.522], [3.897, 8.618, 20.769], [0.396, 0.637, 20.57], [1.609, 6.557, 14.788], [1.82, 2.0, 15.392], [7.395, 5.897, 20.574], [6.732, 4.472, 16.758], [1.876, 0.052, 15.622], [9.147, 3.046, 22.582], [5.644, 5.856, 22.526], [3.431, 5.312, 16.514], [7.397, 1.9, 22.151], [0.487, 5.665, 18.434], [7.395, 8.618, 20.767], [2.145, 0.602, 22.52], [3.895, 1.896, 22.152], [5.986, 8.542, 17.014], [0.039, 0.302, 16.641], [9.834, 6.951, 17.308], [9.563, 0.71, 9.984], [7.686, 7.513, 11.854], [4.335, 8.206, 15.089], [1.895, 9.937, 13.762], [6.66, 1.877, 17.031], [6.652, 4.834, 10.53], [4.335, 4.184, 13.2], [5.616, 3.39, 14.803], [6.829, 5.206, 14.941]]}, "structure_after_r2SCAN": {"cell_angstrom": [10.5, 10.5, 28.0], "elements": "O O O O O O Si O O O O Si O Si O O O O O O Si Si O O O Si O O Si Si O O Si O O O Si Si O O O Si O Si O Si O O O O O Si Si Si O O Si Si O Si O Si O Si O O O Si O O O Si O Hf Hf O O Hf O Hf Hf O O Hf O O Hf O O O O O Hf Hf Hf O O O O O O Hf O Hf O O O Hf O Hf O Hf Hf Hf O O Hf O O O O O O Hf O O O O O O O O Hf O O O Hf Hf O O Hf Hf O O O Tm O O O Mg Tm O Mg", "tags": "011100101001001010101011100101000010110010110100011001110010010011011101122211221122222221111111222122221222111221111121211112221121122121222111111111111", "positions_angstrom": [[5.513, 0.102, 5.728], [7.31, 3.052, 10.138], [10.135, 6.019, 12.282], [6.389, 6.89, 10.311], [1.048, 9.253, 6.491], [4.401, 6.578, 8.616], [4.359, 3.439, 9.877], [0.268, 1.223, 5.686], [3.094, 10.211, 16.326], [9.171, 1.807, 7.672], [7.974, 6.078, 5.558], [1.294, 3.008, 13.112], [6.774, 4.021, 6.537], [9.333, 6.546, 8.3], [7.762, 1.264, 11.946], [2.059, 8.61, 8.805], [8.514, 9.219, 11.324], [5.366, 3.629, 8.618], [9.435, 6.745, 9.927], [2.837, 3.448, 9.178], [5.162, 7.633, 9.568], [8.251, 4.642, 6.337], [4.963, 2.274, 10.966], [6.06, 8.196, 12.93], [7.817, 5.044, 11.922], [6.03, 10.327, 8.742], [4.247, 4.987, 6.574], [6.385, 0.328, 10.183], [10.263, 1.562, 8.825], [2.407, 8.594, 10.374], [8.074, 7.434, 7.745], [4.642, 2.486, 6.319], [9.298, 1.867, 6.052], [9.106, 3.44, 5.615], [10.246, 0.328, 12.375], [2.879, 0.58, 6.226], [6.655, 1.807, 10.831], [0.299, 6.402, 10.818], [4.71, 0.629, 8.201], [7.489, 8.835, 5.631], [1.933, 1.657, 12.444], [4.408, 0.924, 6.611], [1.386, 7.536, 11.093], [1.354, 0.157, 12.371], [7.22, 0.104, 7.688], [9.16, 4.699, 12.718], [5.75, 8.758, 8.504], [9.016, 5.047, 7.726], [2.831, 7.26, 6.67], [1.996, 3.852, 11.684], [2.039, 9.994, 11.067], [1.318, 0.357, 6.607], [1.547, 7.996, 7.397], [1.537, 3.784, 10.114], [8.674, 5.059, 14.254], [0.976, 5.285, 9.886], [7.268, 7.373, 6.312], [4.265, 6.544, 6.994], [9.047, 8.068, 14.582], [5.257, 3.793, 7.006], [1.049, 0.831, 8.144], [5.338, 7.334, 14.034], [5.643, 7.14, 6.352], [7.098, 10.354, 6.076], [4.641, 4.705, 10.841], [3.989, 8.249, 10.542], [0.276, 7.023, 7.68], [8.953, 0.244, 11.391], [5.068, 5.807, 13.532], [0.334, 2.832, 9.659], [8.124, 0.929, 5.414], [5.389, 3.014, 16.1], [0.268, 4.73, 16.305], [-0.06, 1.867, 21.837], [-0.059, 7.122, 21.836], [5.193, 3.02, 22.259], [8.875, 9.837, 18.501], [9.117, 8.95, 16.361], [8.694, 8.271, 22.26], [8.691, 9.707, 20.732], [-0.217, 0.968, 18.204], [6.742, 7.356, 17.866], [1.685, 8.269, 22.262], [6.94, 7.123, 21.84], [6.94, 0.618, 20.251], [3.44, 0.617, 20.249], [1.69, 4.456, 20.739], [5.191, 8.271, 22.268], [8.691, 5.829, 22.209], [5.102, 4.8, 18.679], [7.19, 9.729, 16.49], [1.583, 6.959, 17.813], [2.402, 7.643, 15.974], [1.954, 3.606, 16.041], [7.115, 0.615, 18.035], [1.497, 1.833, 17.252], [6.944, 3.344, 20.444], [3.44, 5.869, 20.254], [-0.056, 5.86, 20.256], [3.854, 2.754, 16.702], [-0.058, 3.334, 20.446], [3.44, 7.12, 21.84], [5.188, 0.58, 22.206], [1.689, 9.704, 20.73], [8.617, 1.933, 18.31], [-0.06, 8.584, 20.437], [1.693, 5.827, 22.21], [5.192, 4.46, 20.734], [6.375, 7.034, 15.307], [3.257, 0.706, 17.995], [0.765, 8.833, 16.092], [5.19, 9.708, 20.736], [8.694, 4.458, 20.738], [6.91, 5.465, 18.112], [1.67, 10.221, 18.655], [8.722, 4.816, 18.622], [10.038, 6.398, 15.012], [3.995, 7.578, 17.518], [1.688, 3.016, 22.267], [2.334, 3.987, 14.029], [3.441, 3.342, 20.45], [10.2, 3.464, 12.784], [1.731, 4.49, 18.596], [3.342, 5.794, 18.158], [5.165, 10.155, 18.402], [8.689, 0.577, 22.204], [3.441, 8.591, 20.451], [-0.06, 0.61, 20.252], [1.39, 6.702, 14.594], [1.055, 2.189, 14.7], [6.939, 5.87, 20.256], [6.325, 4.362, 16.481], [1.305, 0.244, 15.468], [8.691, 3.019, 22.264], [5.189, 5.829, 22.208], [3.059, 5.366, 16.252], [6.941, 1.874, 21.833], [0.056, 5.672, 18.094], [6.94, 8.591, 20.449], [1.689, 0.575, 22.202], [3.439, 1.87, 21.835], [5.612, 8.411, 16.69], [-0.6, 0.358, 16.278], [9.458, 6.966, 16.916], [9.5, 0.655, 9.911], [7.718, 7.494, 11.916], [4.184, 8.096, 14.919], [1.729, 9.909, 13.747], [6.172, 1.787, 16.779], [6.643, 4.853, 10.364], [4.133, 4.052, 12.851], [5.379, 3.239, 14.48], [6.626, 5.024, 14.651]]}, "notes_on_the_results": {"known_limit": "Where our DFT code holds a lanthanide's 4f shell in the core, it uses pslibrary's PAW files with an added f projector. That projector was set by agreement with VASP, so a repeat in VASP isn't wholly independent. "}, "run_times": ["melt and quench of 2 cells with the learned potential PET-MAD, 64 runs (153 atoms): 1,889 to 3,567 s each on 4 vCPUs (AMD EPYC, Intel Xeon).", "r²SCAN relaxation in our DFT code, 128 runs (153 atoms): 100 to 646 s each on 16 vCPUs (AMD EPYC, Intel Xeon).", "HSE06 single point in our DFT code, 4 runs (153 atoms): 414 to 759 s each on 16 vCPUs (AMD EPYC)."]}